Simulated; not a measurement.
{"conductor": "NbP (TaAs type)", "space_group": "I4_1md (109)", "shape": "a free-standing wire along [110]", "atoms_in_the_bare_cut's_repeat": "Nb29P29", "nominal_diameter_nm_at_r²SCAN's_lattice": 1.58, "series": ["The wires of NbP (TaAs type) along [110]"], "about": "The ballistic conductance counts the channels that are open along the current, with the atoms at rest. It's the most that this perfect periodic structure could pass, with ideal contacts, and isn't a resistivity: a real line conducts far less once it's longer than a mean free path, and roughness can scatter its surface's states most.", "method": "Plane-wave PAW DFT in VASP, in r²SCAN, PBEsol and RPBE, at 450 eV, with the datasets P and Nb_pv, about 11 Å of vacuum and no dipole correction. The structure is r²SCAN's, and in PBEsol and RPBE it's scaled evenly to that method's own bulk volume, without being relaxed again. The self-consistent run, which gives the work function, has a Gaussian smearing of 0.06 eV, and k-points that span 60 Å or more. In its fixed potential we took the bands and their slopes at 51 k-points in r²SCAN, on a mesh that is 3 times as fine near the Fermi level. Our own script then continued each level linearly across its cell of that mesh, found the chemical potential at 300 K, and averaged the number of open channels over the electrons' energies. The bulk's values are calculated likewise, along the same direction, with our tests' finer mesh and shorter step, which may still leave them a few per cent too high. The nominal diameter and cross-section are those of a cylinder that holds the conductor's atoms at the bulk's mean volume for an atom. The excess energy is at 0 K, over as much of the bulk crystal as its atoms make. 1 fΩ m² is 10⁻¹⁵ Ω m², and one quantum is 77.5 µS.", "structure_found_by": "Of the round cuts of about this diameter through the crystal, we took the one that breaks the fewest bonds for its girth and keeps near the formula, by a count of bonds and not by DFT. It keeps r²SCAN's bulk lattice along its axis, in the shortest repeat. PBEsol relaxed all its atoms, both as cut and from a shaken start with no symmetry. The shaken one ended no lower, to within 15 meV, so r²SCAN then relaxed the other. Longer repeats and other packings weren't searched, so it needn't be the lowest form, and a real wire might reconstruct or break up. r²SCAN's relaxation has 0.1 eV of smearing, and k-points that span 40 Å or more. With those it also tried a start with parallel moments and one with mixed signs. The cell is 0.221 eV lower with moments, so it was relaxed again with them, and the other methods start from those. Each method's final run also started from larger moments, whose state is taken, with no further relaxation, if it's over 3 meV lower. Another magnetic order may be lower still.", "tests": "Our sums gave free electrons' exact conductance within 1% in one, two and three dimensions, but they can miscount at a node or a small gap, usually upwards, unless the mesh there is very fine. Several metals' bulk conductances are within about 1% of those that a second code, our DFT code, gave by another method, and CoSi's and CuAl2's within 3%. A finer mesh moved most tested bulks' by at most about 1%. In six wires, of Cu, Ru, Mo, NiAl, CoSi and NbAs, a cutoff of 600 eV, 5 Å more vacuum or denser k-points in the self-consistent run moved r²SCAN's conductance by at most 1.3%, its excess energy by 0.2% and its work function by 0.09 eV (2%). Two other settings matter more. ", "lab_check": "The conductance hasn't been checked against measurements. The work functions missed our check, on 24 clean faces of ten elements, in films of 1.5 nm or more, against Derry, Kern and Worth's recommended values (as arXiv:1902.07811 quotes them). On average r²SCAN's were 0.28 eV (5.9%) off, PBEsol's 0.20 eV (4.2%) and RPBE's 0.41 eV (8.7%), mostly too low, where our mark was 5%. Their changes between faces were 38 to 43% off, against a mark of 35%, though about 89% had the right sign.", "doubts": ["Some of these results are doubtful; see the notes after them."], "results": {"r²SCAN": {"ballistic_conductance_along": {"[110]": {"in_quanta_of_2e2_over_h": 4.02, "per_area_of_the_cross_section_per_fOhm_m2": 0.158, "the_bulk's_per_fOhm_m2": 0.0623, "over_the_bulk's": 2.54, "quanta_with_the_chemical_potential_shifted_by_eV": {"-0.2": 5.17, "-0.1": 5.24, "+0.1": 3.26, "+0.2": 4.09}, "percent_in_the_up_spin": 54, "conductivity_over_the_bulk's_if_all_states_had_one_lifetime": 0.894}}, "density_of_states_at_the_chemical_potential_per_eV_and_atom_of_the_conductor": 0.347, "the_bulk's_density_of_states": 0.0444, "work_function_eV": 4.13, "excess_energy_eV_per_atom": 0.568, "excess_energy_per_nominal_surface_J_m2": 2.24, "moments_in_the_atoms'_spheres_muB": {"least": -0.06, "most": 1.16, "sum": 4.99}}, "PBEsol": {"lengths_scaled_by": 0.9912, "ballistic_conductance_along": {"[110]": {"in_quanta_of_2e2_over_h": 5.48, "per_area_of_the_cross_section_per_fOhm_m2": 0.219, "the_bulk's_per_fOhm_m2": 0.0672, "over_the_bulk's": 3.26, "quanta_with_the_chemical_potential_shifted_by_eV": {"-0.2": 4.7, "-0.1": 5.4, "+0.1": 4.85, "+0.2": 4.07}, "percent_in_the_up_spin": 52, "conductivity_over_the_bulk's_if_all_states_had_one_lifetime": 1.07}}, "density_of_states_at_the_chemical_potential_per_eV_and_atom_of_the_conductor": 0.572, "the_bulk's_density_of_states": 0.0478, "work_function_eV": 4.21, "excess_energy_eV_per_atom": 0.611, "excess_energy_per_nominal_surface_J_m2": 2.45, "moments_in_the_atoms'_spheres_muB": {"least": -0.02, "most": 0.52, "sum": 1.55}}, "RPBE": {"lengths_scaled_by": 1.0047, "ballistic_conductance_along": {"[110]": {"in_quanta_of_2e2_over_h": 5.2, "per_area_of_the_cross_section_per_fOhm_m2": 0.203, "the_bulk's_per_fOhm_m2": 0.0644, "over_the_bulk's": 3.15, "quanta_with_the_chemical_potential_shifted_by_eV": {"-0.2": 4.78, "-0.1": 5.3, "+0.1": 4.36, "+0.2": 4.33}, "percent_in_the_up_spin": 59, "conductivity_over_the_bulk's_if_all_states_had_one_lifetime": 1.06}}, "density_of_states_at_the_chemical_potential_per_eV_and_atom_of_the_conductor": 0.554, "the_bulk's_density_of_states": 0.0503, "work_function_eV": 4.0, "excess_energy_eV_per_atom": 0.498, "excess_energy_per_nominal_surface_J_m2": 1.94, "moments_in_the_atoms'_spheres_muB": {"least": -0.03, "most": 0.78, "sum": 2.35}}}, "agreement_on_the_conductance_per_area": {"[110]": {"range_across_methods_as_percent_of_their_mean": 32, "it_is": "above the bulk's in every method"}}, "inside_the_wire": {"about": "In r²SCAN. The shares of the conductance along [110] weigh each state by its projections on the atoms' spheres, which favour d orbitals.", "a_bond_joins_atoms_of_the_ideal_cut_within_A": 3.06, "percent_of_the_bulk's_bonds_lost": 14, "mean_change_in_a_bond's_length_percent": -0.3, "widest_distance_across_between_nuclei_A": 15.0, "percent_of_atoms_that_lost_a_bond": 45, "percent_of_the_conductance_on_those": 64}, "structure_in_r²SCAN": {"repeat_A": [[4.7377, 0.0, 0.0]], "currents'_directions": {"[110]": [1.0, 0.0, 0.0]}, "atoms_A": [["Nb", 3.553, 6.65, 12.011], ["P", 1.184, 6.65, 11.062], ["Nb", 1.147, 9.009, 11.986], ["P", 3.518, 9.018, 11.048], ["P", -0.015, 7.842, 13.92], ["Nb", -0.023, 7.805, 9.157], ["Nb", 1.222, 4.291, 11.986], ["P", 3.588, 4.282, 11.048], ["P", 2.383, 5.458, 13.92], ["Nb", 2.392, 5.495, 9.157], ["Nb", 2.361, 7.82, 14.868], ["P", 2.346, 7.824, 8.161], ["Nb", 0.008, 5.48, 14.868], ["P", 0.023, 5.476, 8.161], ["P", 2.321, 10.165, 13.885], ["Nb", 2.304, 10.188, 9.126], ["P", 0.048, 3.135, 13.885], ["Nb", 0.065, 3.112, 9.126], ["Nb", 3.47, 11.426, 11.967], ["P", 1.071, 11.349, 11.015], ["Nb", -0.044, 10.244, 14.861], ["P", -0.055, 10.109, 8.228], ["Nb", 3.637, 1.874, 11.967], ["P", 1.298, 1.951, 11.015], ["Nb", 2.412, 3.056, 14.861], ["P", 2.424, 3.191, 8.228], ["P", 3.553, 6.65, 16.827], ["Nb", 1.184, 6.65, 6.232], ["P", 1.184, 9.004, 16.819], ["Nb", 3.516, 9.053, 6.302], ["P", 1.185, 4.296, 16.819], ["Nb", 3.591, 4.247, 6.302], ["P", 0.033, 12.746, 13.953], ["Nb", -0.09, 12.441, 9.113], ["Nb", 1.184, 6.65, 17.594], ["P", 3.553, 6.65, 5.301], ["P", 2.336, 0.554, 13.953], ["Nb", 2.459, 0.859, 9.113], ["Nb", 3.554, 9.109, 17.493], ["P", 1.138, 9.062, 5.322], ["Nb", 2.317, 12.393, 14.816], ["P", 2.267, 12.6, 8.171], ["Nb", 3.552, 4.191, 17.493], ["P", 1.231, 4.238, 5.322], ["Nb", 1.031, 13.583, 11.847], ["P", 3.446, 13.783, 10.884], ["P", 3.618, 11.678, 17.054], ["Nb", 1.108, 11.244, 6.34], ["Nb", 0.052, 0.907, 14.816], ["P", 0.102, 0.7, 8.171], ["P", 3.488, 1.622, 17.054], ["Nb", 1.261, 2.056, 6.34], ["Nb", 1.338, -0.283, 11.847], ["P", 3.661, -0.483, 10.884], ["Nb", 1.243, 11.409, 17.096], ["P", 3.513, 11.846, 6.079], ["Nb", 1.125, 1.891, 17.096], ["P", 3.594, 1.454, 6.079]], "their_moments_muB": [0.03, 0.0, 0.01, 0.0, 0.0, 0.0, 0.01, 0.0, 0.0, 0.0, 0.01, 0.0, 0.01, 0.0, 0.0, 0.02, 0.0, 0.02, 0.02, 0.0, 0.0, 0.0, 0.02, 0.0, 0.0, 0.0, -0.06, 0.0, -0.04, 0.0, -0.04, 0.0, -0.01, 0.0, 1.04, 0.0, -0.01, 0.0, 1.12, 0.0, 0.29, 0.0, 1.12, 0.0, 0.21, -0.01, -0.03, 0.0, 0.28, 0.0, -0.03, 0.0, 0.21, -0.01, 0.28, 0.0, 0.28, 0.0]}, "notes_on_the_results": {"doubts": ["An atom moved by 0.9 Å from the ideal cut, so this has partly rebuilt itself, and may no longer have the named faces or the crystal's packing.", "It has moments in r²SCAN, unlike the bulk in these runs. r²SCAN tends to overestimate a metal's moments, so they may be too large or spurious.", "The methods differ by over half on the largest moment, which is part of their spread."]}, "run_times": ["r²SCAN relaxation of a bulk crystal, in VASP, 2 runs (4 atoms): 45 to 303 s each on 16 vCPUs (AMD EPYC, Intel Xeon).", "r²SCAN bands of a bulk crystal, in VASP (4 atoms): 7,764 s on 32 vCPUs (AMD EPYC).", "PBEsol relaxation of a bulk crystal, in VASP, 2 runs (4 atoms): 20 to 93 s each on 16 vCPUs (AMD EPYC).", "PBEsol bands of a bulk crystal, in VASP (4 atoms): 2,304 s on 32 vCPUs (AMD EPYC).", "RPBE relaxation of a bulk crystal, in VASP, 2 runs (4 atoms): 23 to 115 s each on 16 vCPUs (AMD EPYC).", "RPBE bands of a bulk crystal, in VASP (4 atoms): 3,705 s on 32 vCPUs (AMD EPYC).", "PBEsol relaxation of a wire, in VASP, which ended unfinished, 2 runs (58 atoms): 11,120 to 12,400 s each on 32 vCPUs (AMD EPYC).", "PBEsol relaxation of a wire, in VASP, 2 runs (58 atoms): 2,078 to 2,311 s each on 32 vCPUs (AMD EPYC).", "r²SCAN relaxation of a wire, in VASP, 2 runs (58 atoms): 7,297 to 9,433 s each on 32 vCPUs (AMD EPYC, Intel Xeon).", "r²SCAN single point of a wire, in VASP, 3 runs (58 atoms): 2,661 to 7,149 s each on 32 vCPUs (AMD EPYC, Intel Xeon).", "r²SCAN relaxation of a wire, in VASP, which ended unfinished (58 atoms): 14,358 s on 32 vCPUs (Intel Xeon).", "r²SCAN bands of a wire, in VASP (58 atoms): 43,345 s on 32 vCPUs (AMD EPYC).", "r²SCAN single point of a bulk crystal, in VASP (4 atoms): 322 s on 16 vCPUs (AMD EPYC).", "PBEsol bands of a wire, in VASP (58 atoms): 16,298 s on 32 vCPUs (Intel Xeon).", "PBEsol single point of a wire, in VASP (58 atoms): 2,944 s on 32 vCPUs (AMD EPYC).", "PBEsol single point of a bulk crystal, in VASP (4 atoms): 121 s on 16 vCPUs (AMD EPYC).", "RPBE bands of a wire, in VASP (58 atoms): 23,867 s on 32 vCPUs (AMD EPYC).", "RPBE single point of a wire, in VASP (58 atoms): 3,557 s on 32 vCPUs (AMD EPYC).", "RPBE single point of a bulk crystal, in VASP (4 atoms): 82 s on 16 vCPUs (Intel Xeon)."]}